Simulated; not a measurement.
{"formula": "Ba3Sr3ZnIn2", "space_group": "P-62m", "property": "magnetic ground state among collinear orders", "method": {"name": "r²SCAN", "program": "dft", "known_error": "On metals with no moment on V to Ni or in an f shell in our tests, it told rightly whether a magnet has a net moment or is an antiferromagnet in 4 of 7, gave moments to 7 of 18 that have no magnetic order, and made weak magnets' moments several times too large. Its competing phases and elements may have used any of our builds. Put on one zero, their energies agreed within 0.13 meV per atom in nine of ten, but about one magnetic run in fifty ended in another state."}, "notes": ["The moments are spins alone, and a site's is that within a sphere whose radius is about 0.4 of its atom's shortest bond.", "r²SCAN can give a metal moments that are too large, or that the real one lacks, and can choose the wrong order."], "caution": "Some of these results are doubtful; see the notes after them.", "values": {"magnetic_order": "ferromagnetic", "kind_of_order_is_decided_in_this_method": true, "net_moment_μB_per_formula_unit": 1.77, "magnetisation_T": 0.054, "site_moments_μB": {"Ba": 0.07, "Zn": 0.27, "In": 0.2}, "spin_polarisation_at_fermi_level_percent": -55, "list_of_orders": [{"order": "parallel spins (0.1 μB on Zn)", "energy_meV_per_magnetic_atom": 0}, {"order": "spins opposed in half of the In–In pairs at 4.72 Å (0.3 μB on only half of the Zn)", "energy_meV_per_magnetic_atom": 12.0}, {"order": "spins opposed in all of the In–In pairs at 4.72 Å (no moment on Zn)", "energy_meV_per_magnetic_atom": 42}, {"order": "another order (0.2 μB on Zn and 0.1 μB on In)", "energy_meV_per_magnetic_atom": 56}]}, "structure": {"cell": {"a": 9.71, "c": 4.651}, "sites": [["Ba", "3f", 0.2517, 0, 0], ["Sr", "3g", 0.5858, 0, 0.5], ["Zn", "1b", 0, 0, 0.5], ["In", "2c", "1/3", "2/3", 0]], "relaxed_in": "r²SCAN", "starting_structure": "a calculated one from the Alexandria database"}, "ground_state": {"method": "r²SCAN", "program": "dft", "energy_above_hull_meV_per_atom": 100}, "notes_on_the_results": {"notes": ["By their coarse meshes of k-points, the list's energies can be several meV off.", "The polarisation is averaged over about 0.1 eV, and is negative since it favours the minority spin.", "This is the lowest state found from ten collinear starts. The list's distances and energies, per Zn, are from rougher runs with fewer k-points, on the structure relaxed from parallel spins. With the two compared states relaxed and with the full k-points, the best other state of short period (spins opposed in all of the pairs at 4.72 Å) lies 24 meV per Zn higher. Most of the moment lies outside the spheres of the atoms that count as magnetic, so these energies aren't couplings between those atoms' spins. An order that turns over less often, as with two layers up and two down, or unevenly, as with one spin in four, lies closer to parallel spins, at +14.4 meV per Zn with the full k-points, but isn't counted as the best other state. The list leaves out the state without moments, which lies at +72.", "The best other state, which lay at +42 meV per Zn in the rougher runs, has relaxed into a structure that differs from the ground state's by a strain of up to 1.6%. A start with parallel spins that is relaxed from there reaches no clearly lower form."]}}